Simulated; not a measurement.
{"series": "AlN with n Mg on cation sites and n Ti on cation sites, in a cell of 48 formula units, as a film at +1% strain", "what_changes": "the number n", "about": "These values are gathered from the members' own records, and the series may have further members that aren't given here. A pair of members is compared in the methods that have both. The methods disagree on it if two put it in opposite orders, each by more than any stated margin, and it's otherwise too close to tell if one is within that margin. Signs are counted likewise. A percentage is null where the mean size is within the margin. Agreement between methods doesn't show that they're right.", "quantities": [{"quantity": "the wurtzite phase's gap, in eV", "methods_and_checks": ["DFT, from structures that the learned potential PET-MAD proposed. Each semilocal functional has its own relaxations, and any other method is a single point on those of r²SCAN+rVV10. A film is a bulk cell, strained from its own composition's stress-free wurtzite phase. The gap counts a defect's level. The nearest checks against measurements follow. The HSE06 gap, against AlScN, AlBN, AlYN and ZnMgO films: 12% off on 13 values (mark 10%); the changes are 39% off; 7 of 8 go the right way. This missed our marks."], "members": [{"member": "n = 0 (Al48N48)", "r²SCAN+rVV10": 4.68, "r²SCAN": 4.69, "PBEsol": 3.91, "LDA": 4.21, "HSE06": 5.41, "G₀W₀@r²SCAN": 6.19}, {"member": "n = 4 (Al40Mg4Ti4N48)", "r²SCAN+rVV10": 2.22, "r²SCAN": 2.22, "PBEsol": 1.92, "LDA": 1.91, "HSE06": 3.15}, {"member": "n = 8 (Al32Mg8Ti8N48)", "r²SCAN+rVV10": 1.82, "r²SCAN": 1.83, "PBEsol": 1.57, "LDA": 1.54, "HSE06": 2.75}], "agreement": {"margin": 0.03, "all methods": {"on_each_member's_sign": {"agree": 3, "disagree": 0}, "on_each_pair's_order": {"agree": 3, "disagree": 0}}, "r²SCAN against r²SCAN+rVV10": {"on_each_member's_sign": {"agree": 3, "disagree": 0}, "on_each_pair's_order": {"agree": 3, "disagree": 0}, "mean_difference": 0.00667, "mean_absolute_difference_as_percent_of_the_mean_size": 0.2, "mean_absolute_difference_in_changes_between_members_as_percent_of_their_mean_size": 0.3}, "PBEsol against r²SCAN+rVV10": {"on_each_member's_sign": {"agree": 3, "disagree": 0}, "on_each_pair's_order": {"agree": 3, "disagree": 0}, "mean_difference": -0.44, "mean_absolute_difference_as_percent_of_the_mean_size": 15.1, "mean_absolute_difference_in_changes_between_members_as_percent_of_their_mean_size": 18.2}, "LDA against r²SCAN+rVV10": {"on_each_member's_sign": {"agree": 3, "disagree": 0}, "on_each_pair's_order": {"agree": 3, "disagree": 0}, "mean_difference": -0.353, "mean_absolute_difference_as_percent_of_the_mean_size": 12.2, "mean_absolute_difference_in_changes_between_members_as_percent_of_their_mean_size": 6.6}, "HSE06 against r²SCAN+rVV10": {"on_each_member's_sign": {"agree": 3, "disagree": 0}, "on_each_pair's_order": {"agree": 3, "disagree": 0}, "mean_difference": 0.863, "mean_absolute_difference_as_percent_of_the_mean_size": 29.7, "mean_absolute_difference_in_changes_between_members_as_percent_of_their_mean_size": 7.0}}}, {"quantity": "the barrier to uniform reversal by the layered hexagonal structure, in meV per formula unit", "methods_and_checks": ["DFT, from structures that the learned potential PET-MAD proposed. Each semilocal functional has its own relaxations, and any other method is a single point on those of r²SCAN+rVV10. A film is a bulk cell, strained from its own composition's stress-free wurtzite phase. A barrier is its top over the starting state, so it leaves out the larger climb from any lower structure on the way. Barriers have no measured values. The nearest checks against measurements follow, for r²SCAN+rVV10. The steepest slope of a uniform reversal's energy against its polarisation, in stress-free cells, against alloy films' coercive fields: 4.0 times as large on 9 values (mark 50%). This missed our marks. In clamped AlScN it's 6 times. Films switch by nuclei and moving walls. That slope's relative changes, against those of coercive fields: the changes are 39% off; 12 of 14 go the right way. This met our marks."], "members": [{"member": "n = 0 (Al48N48)", "r²SCAN+rVV10": 356.3, "r²SCAN": 363.1, "PBEsol": 321.0, "LDA": 325.9, "HSE06": 353.6, "RPA@r²SCAN": 359.3}, {"member": "n = 4 (Al40Mg4Ti4N48)", "r²SCAN+rVV10": 248.3, "r²SCAN": 256.2, "PBEsol": 215.1, "LDA": 213.2, "HSE06": 246.8}, {"member": "n = 8 (Al32Mg8Ti8N48)", "r²SCAN+rVV10": 185.3, "r²SCAN": 195.1, "PBEsol": 154.9, "LDA": 146.4, "HSE06": 186.9}], "agreement": {"margin": 2.0, "all methods": {"on_each_member's_sign": {"agree": 3, "disagree": 0}, "on_each_pair's_order": {"agree": 3, "disagree": 0}}, "r²SCAN against r²SCAN+rVV10": {"on_each_member's_sign": {"agree": 3, "disagree": 0}, "on_each_pair's_order": {"agree": 3, "disagree": 0}, "mean_difference": 8.17, "mean_absolute_difference_as_percent_of_the_mean_size": 3.1, "mean_absolute_difference_in_changes_between_members_as_percent_of_their_mean_size": 1.8}, "PBEsol against r²SCAN+rVV10": {"on_each_member's_sign": {"agree": 3, "disagree": 0}, "on_each_pair's_order": {"agree": 3, "disagree": 0}, "mean_difference": -33.0, "mean_absolute_difference_as_percent_of_the_mean_size": 12.5, "mean_absolute_difference_in_changes_between_members_as_percent_of_their_mean_size": 2.9}, "LDA against r²SCAN+rVV10": {"on_each_member's_sign": {"agree": 3, "disagree": 0}, "on_each_pair's_order": {"agree": 3, "disagree": 0}, "mean_difference": -34.8, "mean_absolute_difference_as_percent_of_the_mean_size": 13.2, "mean_absolute_difference_in_changes_between_members_as_percent_of_their_mean_size": 5.0}, "HSE06 against r²SCAN+rVV10": {"on_each_member's_sign": {"agree": 3, "disagree": 0}, "on_each_pair's_order": {"agree": 3, "disagree": 0}, "mean_difference": -0.867, "mean_absolute_difference_as_percent_of_the_mean_size": 0.7, "mean_absolute_difference_in_changes_between_members_as_percent_of_their_mean_size": 2.5}}}, {"quantity": "the barrier on the lowest free path found, in meV per formula unit", "methods_and_checks": ["DFT, from structures that the learned potential PET-MAD proposed. Each semilocal functional has its own relaxations, and any other method is a single point on those of r²SCAN+rVV10. A film is a bulk cell, strained from its own composition's stress-free wurtzite phase. A barrier is its top over the starting state, so it leaves out the larger climb from any lower structure on the way. On a free path the rows of atoms needn't reverse in step, so its barrier depends on the cell's size. The main method is r²SCAN+rVV10. The other methods have only the saddle that is highest in the main one. Barriers have no measured values. The nearest checks against measurements follow, for r²SCAN+rVV10. The steepest slope of a uniform reversal's energy against its polarisation, in stress-free cells, against alloy films' coercive fields: 4.0 times as large on 9 values (mark 50%). This missed our marks. In clamped AlScN it's 6 times. Films switch by nuclei and moving walls. That slope's relative changes, against those of coercive fields: the changes are 39% off; 12 of 14 go the right way. This met our marks."], "members": [{"member": "n = 0 (Al48N48)", "r²SCAN+rVV10": 91.8, "r²SCAN": 88.4, "PBEsol": 89.2, "LDA": 92.5, "HSE06": 89.1}, {"member": "n = 4 (Al40Mg4Ti4N48)", "r²SCAN+rVV10": 76.5, "r²SCAN": 73.5, "PBEsol": 73.6, "LDA": 76.3, "HSE06": 73.5}, {"member": "n = 8 (Al32Mg8Ti8N48)", "r²SCAN+rVV10": 65.0, "r²SCAN": 62.4, "PBEsol": 61.9, "LDA": 64.3, "HSE06": 61.5}], "agreement": {"margin": 2.0, "all methods": {"on_each_member's_sign": {"agree": 3, "disagree": 0}, "on_each_pair's_order": {"agree": 3, "disagree": 0}}, "r²SCAN against r²SCAN+rVV10": {"on_each_member's_sign": {"agree": 3, "disagree": 0}, "on_each_pair's_order": {"agree": 3, "disagree": 0}, "mean_difference": -3.0, "mean_absolute_difference_as_percent_of_the_mean_size": 3.9, "mean_absolute_difference_in_changes_between_members_as_percent_of_their_mean_size": 3.0}, "PBEsol against r²SCAN+rVV10": {"on_each_member's_sign": {"agree": 3, "disagree": 0}, "on_each_pair's_order": {"agree": 3, "disagree": 0}, "mean_difference": -2.87, "mean_absolute_difference_as_percent_of_the_mean_size": 3.7, "mean_absolute_difference_in_changes_between_members_as_percent_of_their_mean_size": 1.9}, "LDA against r²SCAN+rVV10": {"on_each_member's_sign": {"agree": 3, "disagree": 0}, "on_each_pair's_order": {"agree": 3, "disagree": 0}, "mean_difference": -0.0667, "mean_absolute_difference_as_percent_of_the_mean_size": 0.7, "mean_absolute_difference_in_changes_between_members_as_percent_of_their_mean_size": 5.2}, "HSE06 against r²SCAN+rVV10": {"on_each_member's_sign": {"agree": 3, "disagree": 0}, "on_each_pair's_order": {"agree": 3, "disagree": 0}, "mean_difference": -3.07, "mean_absolute_difference_as_percent_of_the_mean_size": 3.9, "mean_absolute_difference_in_changes_between_members_as_percent_of_their_mean_size": 3.0}}}, {"quantity": "the polarisation that reverses by the layered hexagonal structure, in μC/cm²", "methods_and_checks": ["DFT, from structures that the learned potential PET-MAD proposed. Each semilocal functional has its own relaxations, and any other method is a single point on those of r²SCAN+rVV10. A film is a bulk cell, strained from its own composition's stress-free wurtzite phase. The nearest checks against measurements follow, for r²SCAN+rVV10. The polarisation, against the remanent one of AlScN, AlBN, AlYN, AlGdN, GaScN and ZnMgO films: 7% off on 15 values (mark 10%); the changes are 37% off; 6 of 6 go the right way. This met our marks."], "members": [{"member": "n = 0 (Al48N48)", "r²SCAN+rVV10": 130.3, "r²SCAN": 130.0, "PBEsol": 128.9, "LDA": 131.0}, {"member": "n = 4 (Al40Mg4Ti4N48)", "r²SCAN+rVV10": 123.8, "r²SCAN": 123.8, "PBEsol": 122.3, "LDA": 123.9}, {"member": "n = 8 (Al32Mg8Ti8N48)", "r²SCAN+rVV10": 118.8, "r²SCAN": 119.0, "PBEsol": 117.2, "LDA": 118.3}], "agreement": {"margin": 0.3, "all methods": {"on_each_member's_sign": {"agree": 3, "disagree": 0}, "on_each_pair's_order": {"agree": 3, "disagree": 0}}, "r²SCAN against r²SCAN+rVV10": {"on_each_member's_sign": {"agree": 3, "disagree": 0}, "on_each_pair's_order": {"agree": 3, "disagree": 0}, "mean_difference": -0.0333, "mean_absolute_difference_as_percent_of_the_mean_size": 0.1, "mean_absolute_difference_in_changes_between_members_as_percent_of_their_mean_size": 4.3}, "PBEsol against r²SCAN+rVV10": {"on_each_member's_sign": {"agree": 3, "disagree": 0}, "on_each_pair's_order": {"agree": 3, "disagree": 0}, "mean_difference": -1.5, "mean_absolute_difference_as_percent_of_the_mean_size": 1.2, "mean_absolute_difference_in_changes_between_members_as_percent_of_their_mean_size": 1.7}, "LDA against r²SCAN+rVV10": {"on_each_member's_sign": {"agree": 3, "disagree": 0}, "on_each_pair's_order": {"agree": 3, "disagree": 0}, "mean_difference": 0.1, "mean_absolute_difference_as_percent_of_the_mean_size": 0.3, "mean_absolute_difference_in_changes_between_members_as_percent_of_their_mean_size": 10.4}}}]}